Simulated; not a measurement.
{"series": "The residual resistivity of aluminides with S on sites of Al, about 12 for each 100 of all the crystal's sites", "what_changes": "the host", "about": "These values are gathered from the members' own records, and the series may have further members that aren't given here. A pair of members is compared in the methods that have both. The methods disagree on it if two put it in opposite orders, each by more than any stated margin, and it's otherwise too close to tell if one is within that margin. Signs are counted likewise. A percentage is null where the mean size is within the margin. Agreement between methods doesn't show that they're right.", "quantities": [{"quantity": "the residual resistivity, in µΩ·cm", "methods_and_checks": ["The Kubo–Greenwood formula on plane-wave DFT in VASP, with our own extrapolation from an added scattering rate η to none, in three random supercells of about 200 sites, with their atoms at rest after relaxations by a learned potential and then PBEsol. The cells' scatter leaves a value unsure by several per cent or more, in all the methods alike, so close members' order is unsure. We didn't calculate whether a crystal would hold so much disorder. We compared about 680 of our results with about 3 defects for each 100 sites, in PBEsol, with the dilute limit by another method and program, which they needn't match exactly. In hosts with ample carriers, about 530 defects with no spin gave a median of 0.99 times that limit, with four fifths between 0.78 and 1.22 times, and all between 0.3 and 2.5. Another 70 weak scatterers, whose limit is under 5 µΩ·cm, gave 0.8 to 2.3 times, and 34 that were run with spin 0.2 to 1.9. In semimetals and other hosts with few carriers, 46 gave 0.1 to 3.3 times. That leaves out the cases that we call unresolved and ten whose guests lay in another place, and no larger amount was compared. The functionals share these errors, so their spread is no bound on them. This method narrowly passed its lab check on crystals. r²SCAN (or PBEsol, for three with moments) was off by a factor of 1.32 on average, where our limit for passing is 1.35, against the measured residual resistivities of 21 crystals with 2 to 26% of vacancies or solutes. It gave 0.6 to 1.3 times the measured value, but 3.5 times for one nitride whose perfect crystal is unstable. It put in the right order all ten pairs that differ only in amount, and whose measured values differ by over 20%. None had interstitials or exchanged atoms, and none was of NiAl, TiN, Ru, Mo, Rh or Ir."], "members": [{"member": "CuAl2 (θ phase), with 11.9 for each 100 of all its sites, which is 18% of its Al sites", "note": "In the relaxation up to 18% of a cell's atoms on sites moved by over 0.6 Å, so the lattice has partly rebuilt itself, and the name says only how it began.", "r²SCAN": 112.0, "PBEsol": 104.0, "LDA": 103.0}, {"member": "NiAl (CsCl type), with 11.8 for each 100 of all its sites, which is 24% of its Al sites", "note": "In the relaxation up to 14% of a cell's atoms on sites moved by over 0.6 Å, so the lattice has partly rebuilt itself, and the name says only how it began. A relaxation stopped early, with forces of up to 0.12 eV/Å and pressures of up to 0.5 GPa.", "r²SCAN": 133.0, "PBEsol": 126.0, "LDA": 126.0}, {"member": "RuAl (CsCl type), with 11.8 for each 100 of all its sites, which is 24% of its Al sites", "r²SCAN": 49.9, "PBEsol": 50.1, "LDA": 50.2}], "agreement": {"margin": 2.0, "all methods": {"on_each_member's_sign": {"agree": 3, "disagree": 0}, "on_each_pair's_order": {"agree": 3, "disagree": 0}}, "PBEsol against r²SCAN": {"on_each_member's_sign": {"agree": 3, "disagree": 0}, "on_each_pair's_order": {"agree": 3, "disagree": 0}, "mean_difference": -4.93, "mean_absolute_difference_as_percent_of_the_mean_size": 5.2, "mean_absolute_difference_in_changes_between_members_as_percent_of_their_mean_size": 9.9}, "LDA against r²SCAN": {"on_each_member's_sign": {"agree": 3, "disagree": 0}, "on_each_pair's_order": {"agree": 3, "disagree": 0}, "mean_difference": -5.23, "mean_absolute_difference_as_percent_of_the_mean_size": 5.5, "mean_absolute_difference_in_changes_between_members_as_percent_of_their_mean_size": 11.2}}}]}